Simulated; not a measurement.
{"material": "amorphous As₂₈Sb₂₃Se₂₅Te₂₄", "family": "infrared chalcogenide glasses", "design": {"base": "As", "second": "Se", "second_percent": 25, "third": "Sb", "third_percent": 23, "fourth": "Te", "fourth_percent": 24}, "nominal_atomic_percent": {"As": 28.0, "Sb": 23.0, "Se": 25.0, "Te": 24.0}, "method": "A learned potential (a NEP) cooled 6 melts of about 100 atoms (starting temperature 1200 K) at 0.7 K/ps, under 0.3 GPa, and another, PET-MAD, annealed them. r²SCAN+rVV10 then relaxed each glass's atoms and volume at 0 K. The melts were cooled under a load, which was chosen to bring six trial glasses near their measured densities. So fast a quench leaves more disorder than a real glass has, and the composition may really crystallise or unmix. VASP then calculated the cells in r²SCAN+rVV10 at one k-point, without spin. A cell counts as relaxed if no force is over 0.15 eV/Å. A learned potential proposes how the ions follow a strain or a field, and directions in which it slides are pinned. That can leave one cell's modulus a fifth too high. The moduli are Voigt's averages, an upper bound. Neighbours are counted within 0.4 Å of the sum of their covalent radii but not across four-membered rings, and their means are over the atoms. The mean bond length averages each kind of bond's median. The formation energy is from the elements' crystals and molecules, whose runs had their own cutoff and k-meshes, with no correction. The electrons' responses are plain r²SCAN's. The spectrum is of independent electrons on a finer mesh, with the empty bands raised by HSE06's shift. Tauc's line is fitted where α is 100,000 to 400,000 per cm. The index is at 1550 nm, from that spectrum alone. The index leaves out the defects' absorption, below the Tauc gap or under 0.25 eV in r²SCAN. A nearly gapless cell's index can be a fifth from the others'.", "check_against_measurements": {"summary": "Against measurements on chalcogenide films and glasses, this method's mean error, and its root-mean-square error in a change, were: density 3% low and 4% (32 cases, and 1 with no value); Young's modulus 14% low and 20% (32 cases); index 7% high and 11% (18 cases); dielectric constant κ 4% high and 24% (8 cases, and 2 with no value); Tauc gap 22% low and 29% (27 cases). Over amorphous materials of all sorts, they were 1% high and 2% for 50 bond lengths, and 1% high and 13% for 53 coordination numbers. Between like materials the Tauc gap did no better than predicting no change. There were too few cases to judge dielectric constant κ. No formation energy or thermal conductivity was compared.", "properties": {"density": {"bar": "met", "least_change_taken_as_resolved": "10%"}, "Young's modulus": {"bar": "missed, with an error in a change of 20%, against a bar of 13% and 44% for predicting no change", "least_change_taken_as_resolved": "22%"}, "refractive index": {"bar": "missed, with an error in a change of 11%, against a bar of 3.5% and 22% for predicting no change", "least_change_taken_as_resolved": "13%"}, "mean bond length": {"bar": "missed, with an error in a change of 2.7% among films, against a bar of 2% and 22% for predicting no change", "least_change_taken_as_resolved": "4%"}, "mean coordination number": {"bar": "missed, with an error in a change of 13% (15% among films), against a bar of 10% and 69% for predicting no change", "least_change_taken_as_resolved": "17%"}}, "failed": {"Tauc gap, between like materials": "an error in a change of 29%, against a bar of 9% and 24% for predicting no change"}}, "remarks": ["Tauc's line is fitted to the cells' mean r²SCAN spectrum of independent electrons, raised by that much, where α is 100,000 to 400,000 cm⁻¹."], "density_g_per_cm3": {"mean": 5.275, "standard_error": 0.025, "cells": 6}, "youngs_modulus_gpa": {"mean": 18.888, "standard_error": 0.402, "cells": 6}, "refractive_index": {"mean": 3.88, "standard_error": 0.08, "cells": 4}, "static_dielectric_constant": {"mean": 25.902, "standard_error": 1.801, "cells": 3}, "tauc_gap_ev": {"mean": 0.958, "standard_error": 0.041, "cells": 4}, "mean_coordination": {"mean": 2.593, "standard_error": 0.02, "cells": 6}, "mean_bond_length_angstrom": {"mean": 2.651, "standard_error": 0.003, "cells": 6}, "formation_energy_ev_per_atom": {"mean": -0.015, "standard_error": 0.002, "cells": 6}, "reuss_lower_bound_on_youngs_modulus_gpa": 16.216, "neighbours": {"As": {"As": {"number": 1.607, "median_distance_angstrom": 2.499}, "Sb": {"number": 0.232, "median_distance_angstrom": 2.713}, "Se": {"number": 0.542, "median_distance_angstrom": 2.416}, "Te": {"number": 0.631, "median_distance_angstrom": 2.648}}, "Sb": {"As": {"number": 0.283, "median_distance_angstrom": 2.713}, "Sb": {"number": 0.058, "median_distance_angstrom": 2.997}, "Se": {"number": 1.558, "median_distance_angstrom": 2.647}, "Te": {"number": 1.268, "median_distance_angstrom": 2.868}}, "Se": {"As": {"number": 0.607, "median_distance_angstrom": 2.416}, "Sb": {"number": 1.433, "median_distance_angstrom": 2.647}, "Te": {"number": 0.02, "median_distance_angstrom": 2.577}}, "Te": {"As": {"number": 0.736, "median_distance_angstrom": 2.648}, "Sb": {"number": 1.215, "median_distance_angstrom": 2.868}, "Se": {"number": 0.021, "median_distance_angstrom": 2.577}, "Te": {"number": 0.139, "median_distance_angstrom": 2.831}}}, "spectrum": {"note": "Near and below the gap it includes the defect states that so fast a quench leaves.", "photon_energy_ev": [0.5, 1.0, 1.5, 2.0, 2.5, 3.0, 3.5, 4.0], "epsilon_2": [0.002, 1.073, 5.846, 11.448, 15.018, 16.065, 15.621, 13.995]}, "notes_on_the_results": {"remarks": ["Cell 4 gave no response to a field. Its Born charges missed their sum rule by over 0.1 e an atom, as a stalled run's can, and it is left out.", "HSE06's highest filled and lowest empty levels at Γ, which may be a defect's, lie 0.73, 0.91, 0.92, 1.25 eV apart in the cells. It puts the six levels on each side of the gap 0.33 eV further apart, on average, than r²SCAN does.", "The cells' own indices are 3.780, 4.086, 3.732, 3.914, and those cells' mean density is 5.269 g/cm³."]}, "run_times": ["melt and quench on a learned NEP in LAMMPS, and an anneal on PET-MAD-S 1.6, 6 runs (99 to 101 atoms): 773 to 1,416 s each on 4 vCPUs (AMD EPYC, Intel Xeon).", "r²SCAN+rVV10 relaxation in VASP, 6 runs (99 to 101 atoms): 360 to 1,486 s each on 16 vCPUs (AMD EPYC, Intel Xeon).", "r²SCAN response to a field in VASP, 4 runs (99 to 101 atoms): 2,487 to 5,585 s each on 16 vCPUs (AMD EPYC, Intel Xeon).", "r²SCAN+rVV10 force constants in VASP, 3 runs (99 to 101 atoms): 615 to 731 s each on 16 vCPUs (AMD EPYC, Intel Xeon).", "r²SCAN+rVV10 elastic constants in VASP, 6 runs (99 to 101 atoms): 670 to 1,680 s each on 16 vCPUs (AMD EPYC, Intel Xeon).", "HSE06 levels in VASP, 4 runs (99 to 101 atoms): 165 to 260 s each on 16 vCPUs (AMD EPYC, Intel Xeon).", "r²SCAN optical spectrum in VASP, 4 runs (99 to 101 atoms): 418 to 687 s each on 16 vCPUs (AMD EPYC, Intel Xeon)."]}